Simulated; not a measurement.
{"formula": "PbF2", "space_group": "Fm-3m", "property": "sound speeds, the Debye temperature, and rough estimates of the thermal conductivity", "method": {"name": "Christoffel's equation for sound, starting from the crystal as relaxed in optB86b-vdW", "program": "VASP 6.6.1", "run_in": "optB86b-vdW", "by_quantity": ["Debye temperature, longitudinal speed of sound, transverse speed of sound: optB86b-vdW, from the elastic constants"], "in_general": "The elastic constants, from strained cells in the ground state's own method, give the speeds and the Debye temperature. Cahill's model gives the conductivity of a glass, and Slack's formula a rough one for the crystal, with no scattering calculated and the anharmonicity guessed from Poisson's ratio. In our test on 51 measured crystals, with r²SCAN's elastic constants, Slack's was typically off by a factor of 2.6, either way. The ground state's own program gives the stresses. Our own scripts fit the elastic constants to them, and apply the published formulas."}, "structure": {"cell": {"a": 5.94}, "sites": [["Pb", "4a", 0, 0, 0], ["F", "8c", 0.25, 0.25, 0.25]], "relaxed_in": "optB86b-vdW", "starting_structure": "a measured one from the Crystallography Open Database"}, "values": {"longitudinal_sound_speed_of_a_polycrystal_in_km/s": 3.64, "shear_sound_speed_of_a_polycrystal_in_km/s": 1.71, "Debye_mean_of_the_sound_speeds_in_km/s": 1.92, "highest_sound_speed_in_any_direction_in_km/s": 3.72, "lowest_sound_speed_in_any_direction_in_km/s": 1.64, "acoustic_impedance_of_a_polycrystal_in_MRayl": 28.3, "Debye_temperature_from_the_elastic_constants_in_K": 221, "least_lattice_thermal_conductivity_at_300_K_by_Cahill's_model_in_W/(m_K)": 0.56, "lattice_thermal_conductivity_at_300_K_by_Slack's_formula_in_W/(m_K)": 2.2}, "notes_on_the_results": {"notes": ["Sound, from the elastic constants by VASP's optB86b-vdW: in a polycrystal 3.64 km/s lengthwise and 1.71 in shear, from a bulk modulus of 73.0 GPa, a shear modulus of 22.7 GPa and a density of 7.77 g/cm³. Its acoustic impedance is 28.3 MRayl.", "The three waves' speeds in km/s are 3.72, 1.64 and 1.64 along a. Over all directions they range from 1.64 to 3.72.", "Debye temperature: 221 K, from a mean speed of 1.92 km/s, which is over the single crystal's directions and weights the slowest waves most.", "Cahill's model gives 0.56 W/(m K) at 300 K for the conductivity that its lattice would have as a glass, which is roughly the least that it could have.", "Slack's formula gives 2.2 W/(m K) at 300 K, for 3 atoms in the primitive cell and a Grüneisen parameter of 2.21, which is only guessed from Poisson's ratio, 0.36. No scattering of phonons was calculated."]}, "run_times": {"this_calculation": ["The learned potential PET-OMat, finite-difference Hessian to precondition DFT's relaxation, 2 runs (3 atoms): 9 s each on 4 vCPUs (AMD EPYC).", "VASP, optB86b-vdW relaxation in a fixed cell for the elastic constants, 2 runs (3 atoms, 7×7×7 k-mesh, 2 steps): 39 to 41 s each on 16 vCPUs (AMD EPYC).", "Together these used 23 vCPU-minutes."]}}